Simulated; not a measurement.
{"formula": "Sr5CaAl2O8F2", "space_group": "Fmm2", "property": "point defect", "of": {"defect": "Li on Sr's site", "site": ["Sr", "8d", 0.1678, 0, 0.3359]}, "method": {"name": "HSE06 supercell at one k-point, with the atoms held where r²SCAN left them after a search in PBEsol, and corrected for its size", "program": "VASP 6.6.1, with our DFT code for the band gap and the permittivities, and pydefect 0.10.1 for the correction", "known_error": "Only two deep acceptors' levels were checked, which were 0.06 and 0.13 eV deeper than measured; it binds localised holes less deeply than our study in r²SCAN, by up to 2 eV in the widest gaps."}, "notes": ["This Li has no valence electron left to give once the defect's charge is −1, so at +1 and +3 the further holes are on the host's atoms. Only the nearest neighbours are listed, so longer bonds may be left out.", "The remaining notes are on the crystal's structure and ground state.", "The gap in r²SCAN is typically 20 to 30% too narrow, by our tests."], "caution": "Some of these results are doubtful; see the notes after them.", "structure": {"cell": {"a": 9.514, "b": 11.077, "c": 9.41}, "sites": [["Sr", "4a", 0, 0, 0], ["Sr", "8b", 0.25, 0.25, 0.0903], ["Sr", "8d", 0.1678, 0, 0.3359], ["Ca", "4a", 0, 0, 0.6623], ["Al", "8c", 0, 0.2497, 0.3366], ["O", "8c", 0, 0.1471, 0.4831], ["O", "8c", 0, 0.1466, 0.1934], ["O", "16e", 0.1418, 0.1473, 0.8327], ["F", "8d", 0.2441, 0, 0.5872]], "relaxed_in": "r²SCAN", "starting_structure": "a calculated one from the Materials Project"}, "values": {"host_band_gap_eV": 5.99, "stable_charges": null, "transition_levels": [{"charges": "+3/+1", "above_valence_band_eV": null, "below_conduction_band_eV": null}, {"charges": "+1/-1", "above_valence_band_eV": null, "below_conduction_band_eV": null}]}, "ground_state": {"method": "r²SCAN", "program": "our DFT code", "energy_above_hull_meV_per_atom": 9, "magnetic_order": "none"}, "notes_on_the_results": {"notes": ["Charges from +3 to −1 were calculated, in a supercell of 72 atoms whose images lie 9.5 Å apart. There, at one mean-value k-point, away from Γ, VASP relaxed 18 defect structures with PBEsol, and then, with r²SCAN, the best at each charge that the defect held. A relaxation stops, often at its first step in the second functional, once it is predicted to gain under 4 meV more in the first or 8 meV in the second, and that gain is counted. One that runs out of steps may have up to 50 meV left. The size correction (after Kumagai and Oba) uses a static permittivity of 16.1 to 17.1 by axis. Of three sites it is on the one that is lowest at a charge of −1, by 0.13 and 0.54 eV in PBEsol. Its other charges were started only there, and on another site its levels may differ.", "VASP then ran HSE06 on four of the defect's structures and on the perfect cell, with the atoms held. Those are the states that were stable in r²SCAN or might become so, and the hybrid hasn't tested any other charge. The valence-band top is the perfect cell's highest level, moved by r²SCAN's step from its k-point to the true top, and the gap of 6.0 eV is HSE06's by our DFT code.", "As the Fermi level rises through the gap, the defect's charge seems to go from +3 to +1, then −1. (+3/+1) isn't settled, and came out 0.18 eV above the valence-band top and 5.81 eV below the conduction-band bottom. It takes more than one electron at once, and there the charge +2 lies at most 0.18 eV higher (which is what a free hole adds to the charge of +1), so the size of any negative U isn't known. (+1/−1) isn't settled: at a charge of 0, the study in r²SCAN, with self-interaction taken out, traps its hole, and the hybrid binds it less than that study does, and by under 0.6 eV if at all, on a structure from that study. Whatever that state's energy, the charges +1 and −1 cross 0.72 eV above the valence-band top and 5.28 eV below the conduction-band bottom, so the acceptor level is at least that deep. The charge of +1 may not be stable at all, since the state at a charge of 0 may lie lower.", "Counting from the valence-band top, the study from r²SCAN's energies, in the same gap, has (+3/0) unsettled at 0.04 eV; (0/−1) at 1.16 eV. That study's energy at a charge of 0 isn't plain r²SCAN's, whose self-interaction tends to spread a carrier. The trapped hole's energy is taken from its orbital, as calculated in the same structure without that carrier.", "At a charge of −1, it has 2 O at 1.95 Å and 2 F at 2.21 to 2.30 Å, where Sr had 6 O at 2.44 to 2.67 Å and 2 F at 2.48 Å (of which 4 O are now 3.20 to 3.29 Å away), and lies 0.7 Å off the site. At a charge of +1, it has 3 O at 1.93 to 2.34 Å and 2 F at 2.43 to 2.66 Å, where Sr had 6 O at 2.44 to 2.67 Å and 2 F at 2.48 Å (of which 3 O are now 3.20 to 3.33 Å away), and lies 0.7 Å off the site, and 2 O atoms have moved 0.8 Å off their sites, and two O have formed a bond of 1.52 Å. At a charge of +3, it has 1 F at 1.91 Å and 2 O at 2.05 Å, where Sr had 6 O at 2.44 to 2.67 Å and 2 F at 2.48 Å (of which 4 O are now 2.89 to 3.01 Å away and 1 F is now 3.24 Å away), and lies 0.8 Å off the site, and 4 O atoms have moved 0.7 to 0.8 Å off their sites, and two O have formed a bond of 1.52 Å.", "At a charge of +1, HSE06 leaves a force of 0.7 eV/Å, net of any in the perfect cell, on an atom, so that state might gain up to some tenths of an eV by relaxing. With self-interaction taken out, the study in r²SCAN traps a hole 1.16 eV from the valence-band top, at a charge of 0. Methods can differ by half an eV or more on such a carrier, even on one structure.", "That near the valence-band top, and at so high a charge, (+3/+1) may not lie in the gap at all, given the error of the correction for the cell's size.", "These further numbers aren't settled. A state at a charge of 0 isn't counted, since a carrier is bound less than in r²SCAN with its self-interaction taken out. If it is counted, then by HSE06's own states, at +3, +1, 0 and −1, the metastable (0/−1) lies 0.60 eV above the valence-band top.", "HSE06 often makes so wide a gap too narrow, by a few tenths of an eV or, in the widest, by over 2 eV, so levels may lie further from one edge or both than is given, and one just inside the true gap may be missed."]}, "run_times": {"this_property": ["Our DFT code, r²SCAN single point (18 atoms, 36 k-points): 14 s on 4 vCPUs (Intel Xeon).", "Our DFT code, HSE06 single point with band energies (18 atoms, 3×3×3 k-mesh, bands at 2 k-points): 69 s on 16 vCPUs (Intel Xeon).", "Our DFT code, r²SCAN single point with band energies (18 atoms, 75 k-points, bands at 4 k-points): 16 s on 4 vCPUs (Intel Xeon).", "Our DFT code, r²SCAN DFPT Γ-point phonons, permittivity and Born charges with their ground state (18 atoms, 36 k-points, further k-points of its own for the field's response): 35 s on 16 vCPUs (AMD EPYC).", "pydefect, finite-size charge corrections, 33 runs: 2 to 3 s each on 4 vCPUs, summing to 83 s.", "Its runs, timed or not, include those on the perfect crystal, and the semilocal search for the defect's structures."]}}